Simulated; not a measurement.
{"formula": "CsHSO4", "space_group": "P2_1/m", "property": "spin–orbit splittings at the band edges", "method": {"name": "r²SCAN with spin–orbit coupling", "program": "dft", "known_error": "In our tests on 11 semiconductors with no atom heavier than tellurium, r²SCAN's split-off energies were typically 5% under the measured ones (in Carrier and Wei, arXiv:cond-mat/0403409), while its gaps are usually too narrow, and its spin splittings have had only one test against measurement (Sakano et al., arXiv:1205.3005)."}, "notes": ["The bands, and so the gap, were made self-consistent with spin–orbit coupling, with no atom moved.", "The crystal has an inversion, which with time reversal keeps every level twofold, so no band's spins are split.", "The remaining notes are on the crystal's structure and ground state.", "A real form can lie above another if it is made at high pressure or temperature. DFT can also misrank two forms, as r²SCAN puts rutile above anatase, and hcp Co above bcc.", "The gap in r²SCAN is typically 20 to 30% too narrow, by our tests."], "caution": "The crystal's structure or ground state is in some doubt; see the notes after the results.", "structure": {"cell": {"a": 5.513, "b": 5.812, "c": 7.211, "beta": 101.35}, "sites": [["Cs", "2e", 0.4881, 0.25, 0.286], ["H", "2a", 0, 0, 0], ["S", "2e", 0.0462, 0.25, 0.7615], ["O", "2e", 0.183, 0.25, 0.61], ["O", "2e", 0.7781, 0.25, 0.7048], ["O", "4f", 0.1269, 0.0406, 0.8862]], "relaxed_in": "r²SCAN", "starting_structure": "a calculated one from the Materials Project"}, "values": {"r²SCAN_gap_without_the_coupling_eV": 6.49, "r²SCAN_gap_with_the_coupling_eV": 6.49, "valence_top_at": "Γ", "conduction_bottom_at": "Γ", "valence_spin_splitting_meV": 0, "valence_spin_splitting_coefficient_α_eV_Å": 0, "conduction_spin_splitting_meV": 0, "conduction_spin_splitting_coefficient_α_eV_Å": 0}, "ground_state": {"method": "r²SCAN", "program": "dft", "energy_above_hull_meV_per_atom": 11, "magnetic_order": "none"}, "notes_on_the_results": {"notes": ["Without the coupling, neither edge is a threefold level that lies clear of the other bands, so no split-off energy is given.", "The remaining notes are on the crystal's structure and ground state.", "The crystal lies 11 meV per atom above another structure of this formula, one from the Materials Project in space group P2_1/c."]}, "run_times": {"this_property": ["r²SCAN+SOC single point with band energies (14 atoms, 40 k-points, with a search for the band edges over many further k-points): 13 s on 16 vCPUs (AMD EPYC)."]}}